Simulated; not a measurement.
{"formula": "AgAuZn4", "space_group": "F-43m", "property": "plasma frequency and Fermi velocity", "method": {"name": "r²SCAN", "program": "The DFT code and BoltzTraP2 26.3.1", "known_error": "In our tests on 28 metals, its plasma frequencies missed the measured ones by 13% in the median and were mostly too high, most of all in the magnets Fe and FeSn, at 1.7 and 2.6 times the measured."}, "notes": ["BoltzTraP2 interpolated the bands from 195 irreducible k-points. The sums over the Fermi surface are at 300 K, without spin–orbit coupling. The plasma frequency is Drude's, unscreened. All electrons are taken to have one mean free path λ, which isn't calculated. Correlations that make electrons heavier are left out."], "values": {"plasma_frequency_eV": 6.05, "rms_fermi_velocity_1e5_m_per_s": 11.5, "resistivity_times_mean_free_path_1e-16_ohm_m2": 15.8}, "structure": {"cell": {"a": 7.094}, "sites": [["Ag", "4a", 0, 0, 0], ["Au", "4c", 0.25, 0.25, 0.25], ["Zn", "16e", 0.625, 0.625, 0.625]], "relaxed_in": "r²SCAN", "starting_structure": "a calculated one from the Alexandria database"}, "ground_state": {"method": "r²SCAN", "program": "dft", "energy_above_hull_meV_per_atom": 45, "magnetic_order": "none"}, "notes_on_the_results": {"notes": ["On their own k-mesh, these sums have 0.16 states per eV and atom at the Fermi level."]}, "run_times": {"this_property": ["r²SCAN single point with band energies, 5 runs (6 atoms, 8×8×8 k-mesh): from 13 s (bands at 35 k-points) to 43 s (bands at 320 k-points) on 4 vCPUs (Intel Xeon), summing to 2.3 min.", "BoltzTraP2, band interpolation and Boltzmann transport, 3 runs (6 atoms, 4 bands): from 8 s (195 irreducible k-points) to 13 s (84 irreducible k-points) on 4 vCPUs (AMD EPYC), summing to 34 s.", "Together these used 11 vCPU-minutes."]}}